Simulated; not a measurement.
{"formula": "VNi15Ge4", "space_group": "P4/mmm", "property": "electric field gradients and quadrupole couplings", "method": {"name": "r²SCAN", "program": "our DFT code", "known_error": "In our tests on 74 crystals, 83 quadrupole couplings of various elements lay typically 10% from the measured ones, and within 25% four times in five, though small ones can be far off."}, "notes": ["The gradients are for atoms at rest. Vzz is the tensor's principal value of largest size. A coupling is the size of eQVzz/h, for the isotope's tabulated quadrupole moment Q (Stone, IAEA, INDC(NDS)-0833, 2021). A site's number counts its element's sites in the structure's order."], "caution": "Some of these results are doubtful; see the notes after them.", "structure": {"cell": {"a": 3.531, "c": 17.631}, "sites": [["V", "1a", 0, 0, 0], ["Ni", "1c", 0.5, 0.5, 0], ["Ni", "2e", 0, 0.5, 0.5], ["Ni", "2h", 0.5, 0.5, 0.1983], ["Ni", "2h", 0.5, 0.5, 0.3993], ["Ni", "4i", 0, 0.5, 0.0972], ["Ni", "4i", 0, 0.5, 0.2991], ["Ge", "2g", 0, 0, 0.2011], ["Ge", "2g", 0, 0, 0.4004]], "relaxed_in": "r²SCAN", "starting_structure": "a calculated one from the Alexandria database"}, "values": {"sites": {"V": {"Vzz_1e21_V_per_m2": 1.65, "asymmetry": 0.0, "Vzz_axis": "along c", "isotope": "51V", "quadrupole_coupling_size_MHz": 2.07, "highest_NQR_line_MHz": 0.443}, "Ni1": {"Vzz_1e21_V_per_m2": -4.22, "asymmetry": 0.0, "isotope": "61Ni", "quadrupole_coupling_size_MHz": 16.5, "highest_NQR_line_MHz": 8.26}, "Ni2": {"Vzz_1e21_V_per_m2": -5.25, "asymmetry": 0.02, "isotope": "61Ni", "quadrupole_coupling_size_MHz": 20.6, "highest_NQR_line_MHz": 10.3}, "Ni3": {"Vzz_1e21_V_per_m2": -4.77, "asymmetry": 0.0, "isotope": "61Ni", "quadrupole_coupling_size_MHz": 18.7, "highest_NQR_line_MHz": 9.34}, "Ni4": {"Vzz_1e21_V_per_m2": -5.33, "asymmetry": 0.0, "isotope": "61Ni", "quadrupole_coupling_size_MHz": 20.9, "highest_NQR_line_MHz": 10.4}, "Ni5": {"Vzz_1e21_V_per_m2": -4.69, "asymmetry": 0.34, "isotope": "61Ni", "quadrupole_coupling_size_MHz": 18.4, "highest_NQR_line_MHz": 9.35}, "Ni6": {"Vzz_1e21_V_per_m2": -5.22, "asymmetry": 0.03, "isotope": "61Ni", "quadrupole_coupling_size_MHz": 20.5, "highest_NQR_line_MHz": 10.2}, "Ge1": {"Vzz_1e21_V_per_m2": 0.83, "asymmetry": 0.0, "isotope": "73Ge", "quadrupole_coupling_size_MHz": 3.95, "highest_NQR_line_MHz": 0.659}, "Ge2": {"Vzz_1e21_V_per_m2": 0.14, "asymmetry": 0.0, "isotope": "73Ge", "quadrupole_coupling_size_MHz": 0.676, "highest_NQR_line_MHz": 0.113}}}, "ground_state": {"method": "r²SCAN", "program": "our DFT code", "energy_above_hull_meV_per_atom": 0, "magnetic_order": "none"}, "notes_on_the_results": {"notes": ["By Löwdin's projections, V's d orbitals hold 3.93 electrons, and dxy + dx²−y² − (dxz + dyz)/2 − dz² is +0.11, with z along the axis of Vzz. These counts move charge from anions to cations, so they compare only between sites with like neighbours, and to about 0.03 electron. A positive imbalance makes Vzz more positive, but uneven p orbitals, which aren't counted, often outweigh it.", "The gradient at Ni1, Ni2, Ni3, Ni4, Ni5 and Ni6 is less sure than the known error says. In our repeats of gradients over 0.3 × 10²¹ V/m² that passed our other checks, our DFT code's and VASP's sizes differed by over a quarter at 17 of 48 sites of Ni and 12 of 44 of Ir, against 4% of all others.", "At Ni1, Ni2, Ni3, Ni4, Ni5, Ni6, Ge1 and Ge2, a coarser mesh of k-points may change the gradient by up to a quarter, or by 0.04 × 10²¹ V/m² where it is small."]}, "run_times": {"this_property": ["Our DFT code, r²SCAN single point with electric field gradients, 2 runs (20 atoms): 29 s (900 k-points) and 44 s (392 k-points) on 16 vCPUs.", "Our DFT code, r²SCAN single point (20 atoms, 1,014 k-points): 44 s on 16 vCPUs (AMD EPYC).", "Together these used 31 vCPU-minutes."]}}